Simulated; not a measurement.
{"material": "amorphous Al₀.₇Mg₀.₃O₁.₃₅ on GaAs", "family": "amorphous insulators on silicon, germanium and other cubic channels", "design": {"channel": "GaAs", "host": "Al", "guest": "Mg", "share": 0.3, "nitrogen": 0}, "what": "one periodic stack of amorphous Al₀.₇Mg₀.₃O₁.₃₅ and GaAs(001), with two interfaces", "formula": "Al46Ga48Mg20As40O101", "method": "A stack is periodic, with two abrupt interfaces on GaAs(001), and has no native oxide, interlayer, hydrogen or fixed charge. Both of the channel's faces end in Ga. The insulator has just enough extra anions to take the electrons of the faces' cut bonds. The insulator was melted and quenched between the faces by the learned potential PET-MAD, with every mass set to 25 u, under restraints that keep the channel whole, its back bonds free of anions, the anions apart and the film unpolarised. Then r²SCAN relaxed it for up to about eight steps at one k-point, with the channel's inner planes held, and lined up the two sides by the potentials at their atoms. The insulator's edges are medians over 6 cells of the glass alone, which PET-MAD quenched and r²SCAN relaxed. They are from PBE0 with 1/ε∞ of exact exchange, in one snapshot of PET-MAD's zero-point and 300 K vibrations. The channel's edges are HSE06's at r²SCAN's lattice, with the valence edge raised as spin–orbit coupling raises r²SCAN's. The code is our DFT code, but for the channel's lattice and spin–orbit shift and the glass's ε∞, which are VASP's.", "check_against_measurements": {"summary": "This method failed its check, against internal photoemission from one group on 12 channels and photoemission from seven groups on silicon. Between channels, a change in the insulator's conduction edge over the channel's valence edge was 0.68 eV off (root mean square), where 0.5 was allowed and predicting no change gives 0.70. A change of insulator was 0.69 eV off for electrons, against 0.64, and 0.87 for holes, against 0.92. Without silica, both were about twice as far off as predicting no change. Against internal photoemission, the conduction edges of insulators other than silica lay 0.5 eV too low on silicon, on average, and 0.5 eV too high on germanium. Barriers for holes were 0.7 eV too high on average, and Al₂O₃'s and HfO₂'s on silicon 0.9 to 2.3 eV too high. Nine of the alloy channels weren't compared, SiGe among them. The channel's gap, which the barrier for electrons subtracts, is unchecked, as are the density, the permittivity and the bonds.", "properties": {}}, "caveats": ["The potential feels no long-range field, and it sets where the ions near the interface end up, and so the interface's dipole. Melting eight pairs again in r²SCAN moved their mean barriers by up to 0.7 eV, and the standard errors leave that out.", "A stack has a gap if r²SCAN gives it over 0.3 eV at its one k-point. The others are averaged in, and the mean is unsound if they are the majority.", "By our own rule, a cell is partly crystallised if its cations' strongest Bragg peak is over half a perfect crystal's. Glassy ones have 0.15 to 0.4 of it, and some lie between.", "The hybrid's gaps of these glasses can miss those of real films by about 2 eV either way. Silica's is 9.9 eV against a measured 8.9 (Afanas'ev and Stesmans, 2000)."], "against_photoemission": "This very pair wasn't compared. In the check's Al₂O₃ on GaAs, the insulator's conduction edge over the channel's valence edge is 0.12 eV below one group's measured value, and the barrier for holes is 1.19 eV above what follows from that group's gap of the insulator. This design may miss by another amount.", "this_stack": {"electron_barrier_ev": 2.178, "hole_barrier_ev": 3.547, "r2scan_gap_at_one_k_point_ev": 1.865}, "mean_of_all_stacks": {"electron_barrier_ev": 2.121, "hole_barrier_ev": 3.603, "percent_with_a_gap": 100.0}, "partly_crystallised": false, "strongest_bragg_peak_of_the_cations": 0.409, "mean_atom_of_the_channel_faces": {"bonds_to_insulator_anions": 2.062, "bonds_to_insulator_cations": 0.438, "bonds_along_the_face": 0.0, "share_with_under_four_bonds": 0.0}, "largest_force_left_ev_angstrom": 0.041, "quench_ps": 13.8, "structure_from_learned_potential": {"lattice_angstrom": [[11.336, 0.0, 0.0], [0.0, 11.336, 0.0], [0.0, 0.0, 32.67]], "sites_fractional": [["Ga", 0.002, 0.9966, 0.4311], ["Ga", 0.2597, 0.2516, 0.427], ["Ga", 0.0348, 0.5274, 0.4374], ["Ga", 0.2462, 0.739, 0.432], ["Ga", 0.5247, 0.0248, 0.4359], ["Ga", 0.7374, 0.2516, 0.424], ["Ga", 0.4651, 0.4682, 0.431], ["Ga", 0.7933, 0.773, 0.438], ["As", 0.1241, 0.3797, 0.391], ["As", 0.3774, 0.1121, 0.3888], ["As", 0.1308, 0.8756, 0.3896], ["As", 0.3784, 0.625, 0.3897], ["As", 0.6223, 0.3879, 0.3866], ["As", 0.8828, 0.1305, 0.39], ["As", 0.6358, 0.8747, 0.3963], ["As", 0.8867, 0.6275, 0.3931], ["Ga", 0.0035, 0.2557, 0.3463], ["Ga", 0.2522, 0.998, 0.3455], ["Ga", 0.0024, 0.7522, 0.3467], ["Ga", 0.2506, 0.5023, 0.3464], ["Ga", 0.4981, 0.2488, 0.347], ["Ga", 0.7514, 0.9989, 0.348], ["Ga", 0.5073, 0.7533, 0.3488], ["Ga", 0.7556, 0.5071, 0.3469], ["As", 0.125, 0.125, 0.3036], ["As", 0.375, 0.375, 0.3036], ["As", 0.125, 0.625, 0.3036], ["As", 0.375, 0.875, 0.3036], ["As", 0.625, 0.125, 0.3036], ["As", 0.875, 0.375, 0.3036], ["As", 0.625, 0.625, 0.3036], ["As", 0.875, 0.875, 0.3036], ["Ga", 0.0, 0.0, 0.2603], ["Ga", 0.25, 0.25, 0.2603], ["Ga", 0.0, 0.5, 0.2603], ["Ga", 0.25, 0.75, 0.2603], ["Ga", 0.5, 0.0, 0.2603], ["Ga", 0.75, 0.25, 0.2603], ["Ga", 0.5, 0.5, 0.2603], ["Ga", 0.75, 0.75, 0.2603], ["As", 0.125, 0.375, 0.2169], ["As", 0.375, 0.125, 0.2169], ["As", 0.125, 0.875, 0.2169], ["As", 0.375, 0.625, 0.2169], ["As", 0.625, 0.375, 0.2169], ["As", 0.875, 0.125, 0.2169], ["As", 0.625, 0.875, 0.2169], ["As", 0.875, 0.625, 0.2169], ["Ga", 0.0, 0.25, 0.1735], ["Ga", 0.25, 0.0, 0.1735], ["Ga", 0.0, 0.75, 0.1735], ["Ga", 0.25, 0.5, 0.1735], ["Ga", 0.5, 0.25, 0.1735], ["Ga", 0.75, 0.0, 0.1735], ["Ga", 0.5, 0.75, 0.1735], ["Ga", 0.75, 0.5, 0.1735], ["As", 0.125, 0.125, 0.1301], ["As", 0.375, 0.375, 0.1301], ["As", 0.125, 0.625, 0.1301], ["As", 0.375, 0.875, 0.1301], ["As", 0.625, 0.125, 0.1301], ["As", 0.875, 0.375, 0.1301], ["As", 0.625, 0.625, 0.1301], ["As", 0.875, 0.875, 0.1301], ["Ga", 0.9984, 0.0006, 0.0853], ["Ga", 0.25, 0.2497, 0.0839], ["Ga", 0.0058, 0.499, 0.0842], ["Ga", 0.2408, 0.7554, 0.0838], ["Ga", 0.5036, 0.0001, 0.0873], ["Ga", 0.7461, 0.2537, 0.088], ["Ga", 0.4944, 0.5081, 0.0874], ["Ga", 0.7513, 0.7468, 0.087], ["As", 0.1199, 0.3676, 0.0352], ["As", 0.3958, 0.137, 0.0438], ["As", 0.1213, 0.8867, 0.0363], ["As", 0.364, 0.6214, 0.04], ["As", 0.6366, 0.3983, 0.0469], ["As", 0.8555, 0.1191, 0.0447], ["As", 0.6282, 0.8742, 0.0452], ["As", 0.8828, 0.6333, 0.0425], ["Ga", 0.9624, 0.242, 0.9982], ["Ga", 0.2816, 0.0025, 0.0013], ["Ga", 0.9613, 0.7839, 0.9933], ["Ga", 0.2694, 0.4805, 0.9915], ["Ga", 0.514, 0.2923, 0.0023], ["Ga", 0.7301, 0.0087, 0.994], ["Ga", 0.4849, 0.7643, 0.005], ["Ga", 0.7777, 0.4904, 0.9992], ["Mg", 0.8781, 0.7564, 0.7526], ["O", 0.932, 0.9423, 0.8867], ["O", 0.3063, 0.3802, 0.5587], ["O", 0.2916, 0.1462, 0.8012], ["Al", 0.7774, 0.4526, 0.7666], ["O", 0.8788, 0.1832, 0.5969], ["O", 0.1763, 0.775, 0.8929], ["O", 0.5183, 0.2499, 0.5264], ["Al", 0.1989, 0.66, 0.6602], ["Mg", 0.1098, 0.9291, 0.8647], ["O", 0.2431, 0.8744, 0.8231], ["O", 0.3981, 0.9398, 0.6438], ["Mg", 0.0621, 0.3577, 0.7635], ["Al", 0.1197, 0.6536, 0.9197], ["Mg", 0.1949, 0.6996, 0.5133], ["Al", 0.5451, 0.1742, 0.5741], ["Al", 0.5338, 0.3032, 0.8667], ["O", 0.197, 0.3109, 0.6304], ["O", 0.182, 0.0006, 0.7415], ["Mg", 0.595, 0.4498, 0.5904], ["O", 0.4325, 0.9999, 0.7386], ["Al", 0.6151, 0.6161, 0.7493], ["O", 0.4181, 0.8475, 0.5592], ["O", 0.5688, 0.7565, 0.6284], ["O", 0.063, 0.0252, 0.4852], ["O", 0.5599, 0.7739, 0.9532], ["O", 0.5211, 0.9379, 0.8111], ["O", 0.3854, 0.3704, 0.9784], ["O", 0.2593, 0.0999, 0.957], ["Al", 0.4064, 0.6965, 0.7206], ["O", 0.6241, 0.454, 0.7566], ["O", 0.6196, 0.2765, 0.6073], ["Al", 0.8701, 0.1409, 0.5479], ["Mg", 0.1697, 0.209, 0.6763], ["O", 0.9997, 0.6917, 0.9498], ["O", 0.3961, 0.1738, 0.596], ["Mg", 0.0944, 0.4321, 0.6516], ["O", 0.3807, 0.8849, 0.9796], ["O", 0.757, 0.5785, 0.954], ["O", 0.8235, 0.0804, 0.8223], ["O", 0.7064, 0.7939, 0.5643], ["O", 0.5949, 0.5735, 0.5468], ["O", 0.2985, 0.8023, 0.481], ["O", 0.4522, 0.491, 0.4856], ["Al", 0.6723, 0.2201, 0.6551], ["Al", 0.6437, 0.2149, 0.4983], ["O", 0.008, 0.9598, 0.8073], ["Mg", 0.9954, 0.662, 0.6166], ["O", 0.1445, 0.5549, 0.6952], ["O", 0.348, 0.706, 0.6681], ["Mg", 0.8905, 0.5396, 0.9169], ["O", 0.7761, 0.6017, 0.7365], ["O", 0.7538, 0.3169, 0.4777], ["Al", 0.8468, 0.4952, 0.5936], ["O", 0.5298, 0.7327, 0.4976], ["Al", 0.8724, 0.9352, 0.8366], ["Mg", 0.3573, 0.9934, 0.8001], ["Al", 0.164, 0.432, 0.9003], ["O", 0.6067, 0.2601, 0.9567], ["O", 0.5734, 0.0194, 0.5912], ["Mg", 0.6885, 0.7045, 0.9227], ["Al", 0.569, 0.1328, 0.9208], ["Al", 0.1861, 0.1459, 0.7629], ["O", 0.0624, 0.2036, 0.7972], ["O", 0.1406, 0.0896, 0.8804], ["O", 0.2102, 0.2403, 0.4799], ["O", 0.7821, 0.1135, 0.9403], ["Mg", 0.1299, 0.8639, 0.775], ["O", 0.8569, 0.9052, 0.9704], ["O", 0.6253, 0.6443, 0.8049], ["Al", 0.4486, 0.1454, 0.7158], ["O", 0.8851, 0.1321, 0.742], ["Mg", 0.8013, 0.5023, 0.6789], ["O", 0.9917, 0.2453, 0.6717], ["O", 0.4418, 0.2206, 0.8988], ["O", 0.0493, 0.533, 0.8929], ["Al", 0.4281, 0.8543, 0.5066], ["Al", 0.8731, 0.3692, 0.5087], ["O", 0.3217, 0.1254, 0.6809], ["Al", 0.7292, 0.716, 0.8361], ["O", 0.8246, 0.8076, 0.8089], ["O", 0.8968, 0.8894, 0.4579], ["Mg", 0.298, 0.9586, 0.6981], ["O", 0.7794, 0.6073, 0.8707], ["O", 0.6614, 0.2147, 0.8844], ["O", 0.9376, 0.4997, 0.6378], ["O", 0.0048, 0.9994, 0.6467], ["O", 0.1514, 0.4959, 0.7789], ["O", 0.8982, 0.3845, 0.7402], ["O", 0.8473, 0.3436, 0.9761], ["O", 0.95, 0.5007, 0.4888], ["O", 0.8864, 0.8839, 0.7099], ["Mg", 0.7131, 0.9664, 0.558], ["O", 0.8063, 0.4019, 0.5549], ["Al", 0.4601, 0.6035, 0.5202], ["Al", 0.6611, 0.6994, 0.5251], ["Al", 0.7296, 0.4598, 0.8621], ["O", 0.3198, 0.6154, 0.5432], ["O", 0.8856, 0.9843, 0.5419], ["Al", 0.2894, 0.7563, 0.8556], ["O", 0.0046, 0.1204, 0.9555], ["O", 0.0861, 0.7654, 0.6541], ["O", 0.1679, 0.2974, 0.9264], ["O", 0.4426, 0.7605, 0.8652], ["O", 0.4101, 0.4661, 0.7972], ["O", 0.9124, 0.6131, 0.5666], ["Al", 0.1073, 0.1665, 0.5099], ["Al", 0.539, 0.8795, 0.8599], ["O", 0.2929, 0.6088, 0.8428], ["O", 0.0422, 0.7229, 0.7571], ["O", 0.396, 0.326, 0.4407], ["O", 0.1479, 0.627, 0.4583], ["Al", 0.555, 0.917, 0.7589], ["O", 0.9571, 0.2335, 0.5136], ["Al", 0.9308, 0.1292, 0.6412], ["O", 0.5197, 0.5962, 0.7006], ["O", 0.6286, 0.1486, 0.4494], ["Al", 0.8041, 0.0155, 0.7157], ["O", 0.5289, 0.7666, 0.7446], ["O", 0.6796, 0.9792, 0.7407], ["Al", 0.3059, 0.5161, 0.5855], ["O", 0.5444, 0.1414, 0.6714], ["O", 0.7198, 0.5601, 0.6209], ["Al", 0.2573, 0.2525, 0.5859], ["O", 0.5825, 0.0331, 0.9667], ["O", 0.4892, 0.9804, 0.4867], ["Mg", 0.4775, 0.5881, 0.8388], ["Al", 0.7544, 0.2738, 0.9335], ["Al", 0.9, 0.0154, 0.9331], ["O", 0.4435, 0.5266, 0.6137], ["Al", 0.9495, 0.1008, 0.7912], ["Al", 0.422, 0.0923, 0.6404], ["Al", 0.4816, 0.6362, 0.6489], ["O", 0.7149, 0.1322, 0.5357], ["O", 0.183, 0.5733, 0.6145], ["Mg", 0.3321, 0.2526, 0.9408], ["O", 0.5593, 0.2675, 0.815], ["O", 0.0262, 0.7638, 0.5168], ["O", 0.4593, 0.2774, 0.7368], ["O", 0.7905, 0.1133, 0.6711], ["O", 0.1664, 0.2639, 0.7304], ["Al", 0.7207, 0.7234, 0.6134], ["O", 0.7825, 0.393, 0.8161], ["O", 0.2752, 0.7105, 0.746], ["Al", 0.4871, 0.8844, 0.6039], ["O", 0.5091, 0.9865, 0.8981], ["O", 0.2205, 0.3795, 0.8531], ["O", 0.5725, 0.4556, 0.8683], ["Al", 0.962, 0.8612, 0.6629], ["O", 0.6766, 0.8169, 0.873], ["Al", 0.9712, 0.9087, 0.5069], ["Al", 0.5071, 0.3616, 0.7759], ["Al", 0.1353, 0.1444, 0.9291], ["Mg", 0.7216, 0.2154, 0.8276], ["Mg", 0.1934, 0.2103, 0.8435], ["Al", 0.1474, 0.6173, 0.7455], ["Al", 0.4995, 0.9154, 0.9462], ["Al", 0.8738, 0.2598, 0.707], ["O", 0.7862, 0.6944, 0.4914], ["Mg", 0.3724, 0.3343, 0.5037], ["O", 0.1645, 0.1617, 0.558], ["O", 0.8084, 0.3859, 0.9003], ["O", 0.8565, 0.7692, 0.6346], ["O", 0.2246, 0.5391, 0.9392], ["Al", 0.9225, 0.6435, 0.515], ["O", 0.7505, 0.333, 0.6814], ["Al", 0.2644, 0.4824, 0.8152]]}, "structure_after_r2scan": {"lattice_angstrom": [[11.336, 0.0, 0.0], [0.0, 11.336, 0.0], [0.0, 0.0, 32.67]], "sites_fractional": [["Ga", 0.9972, 0.9913, 0.4318], ["Ga", 0.2558, 0.2469, 0.4279], ["Ga", 0.03, 0.5234, 0.438], ["Ga", 0.2412, 0.7344, 0.4328], ["Ga", 0.5201, 0.0202, 0.4366], ["Ga", 0.7326, 0.246, 0.4246], ["Ga", 0.4602, 0.4627, 0.4323], ["Ga", 0.7876, 0.7684, 0.4381], ["As", 0.1224, 0.3776, 0.3916], ["As", 0.3749, 0.1096, 0.3892], ["As", 0.1281, 0.8728, 0.3902], ["As", 0.3762, 0.6222, 0.3907], ["As", 0.6192, 0.385, 0.3875], ["As", 0.8807, 0.128, 0.3908], ["As", 0.6328, 0.8722, 0.3965], ["As", 0.8837, 0.6248, 0.3934], ["Ga", 0.0019, 0.2539, 0.3466], ["Ga", 0.2496, 0.9957, 0.3456], ["Ga", 0.0002, 0.7499, 0.347], ["Ga", 0.2492, 0.501, 0.3468], ["Ga", 0.4959, 0.2466, 0.3472], ["Ga", 0.7496, 0.997, 0.3483], ["Ga", 0.5046, 0.7512, 0.349], ["Ga", 0.7533, 0.5045, 0.3472], ["As", 0.125, 0.125, 0.3036], ["As", 0.375, 0.375, 0.3036], ["As", 0.125, 0.625, 0.3036], ["As", 0.375, 0.875, 0.3036], ["As", 0.625, 0.125, 0.3036], ["As", 0.875, 0.375, 0.3036], ["As", 0.625, 0.625, 0.3036], ["As", 0.875, 0.875, 0.3036], ["Ga", 0.0, 0.0, 0.2603], ["Ga", 0.25, 0.25, 0.2603], ["Ga", 0.0, 0.5, 0.2603], ["Ga", 0.25, 0.75, 0.2603], ["Ga", 0.5, 0.0, 0.2603], ["Ga", 0.75, 0.25, 0.2603], ["Ga", 0.5, 0.5, 0.2603], ["Ga", 0.75, 0.75, 0.2603], ["As", 0.125, 0.375, 0.2169], ["As", 0.375, 0.125, 0.2169], ["As", 0.125, 0.875, 0.2169], ["As", 0.375, 0.625, 0.2169], ["As", 0.625, 0.375, 0.2169], ["As", 0.875, 0.125, 0.2169], ["As", 0.625, 0.875, 0.2169], ["As", 0.875, 0.625, 0.2169], ["Ga", 0.0, 0.25, 0.1735], ["Ga", 0.25, 0.0, 0.1735], ["Ga", 0.0, 0.75, 0.1735], ["Ga", 0.25, 0.5, 0.1735], ["Ga", 0.5, 0.25, 0.1735], ["Ga", 0.75, 0.0, 0.1735], ["Ga", 0.5, 0.75, 0.1735], ["Ga", 0.75, 0.5, 0.1735], ["As", 0.125, 0.125, 0.1301], ["As", 0.375, 0.375, 0.1301], ["As", 0.125, 0.625, 0.1301], ["As", 0.375, 0.875, 0.1301], ["As", 0.625, 0.125, 0.1301], ["As", 0.875, 0.375, 0.1301], ["As", 0.625, 0.625, 0.1301], ["As", 0.875, 0.875, 0.1301], ["Ga", 0.9987, 0.9994, 0.0853], ["Ga", 0.2491, 0.2499, 0.0841], ["Ga", 0.0061, 0.4976, 0.0844], ["Ga", 0.2403, 0.7549, 0.084], ["Ga", 0.5041, 0.9991, 0.0877], ["Ga", 0.7471, 0.2524, 0.0882], ["Ga", 0.4939, 0.5075, 0.0876], ["Ga", 0.7516, 0.7461, 0.0874], ["As", 0.1167, 0.3643, 0.0355], ["As", 0.3943, 0.1349, 0.0447], ["As", 0.1192, 0.8828, 0.0367], ["As", 0.3611, 0.6177, 0.0408], ["As", 0.6348, 0.3948, 0.0478], ["As", 0.8531, 0.1144, 0.0455], ["As", 0.6275, 0.8719, 0.0456], ["As", 0.8806, 0.6294, 0.0435], ["Ga", 0.9601, 0.2356, 0.9987], ["Ga", 0.2801, 0.9985, 0.0032], ["Ga", 0.9572, 0.7783, 0.9944], ["Ga", 0.2657, 0.4759, 0.9925], ["Ga", 0.5113, 0.287, 0.0038], ["Ga", 0.7282, 0.0057, 0.9939], ["Ga", 0.4821, 0.7604, 0.0069], ["Ga", 0.7757, 0.4841, 0.0004], ["Mg", 0.8708, 0.7446, 0.7537], ["O", 0.9267, 0.9334, 0.8881], ["O", 0.296, 0.3735, 0.5593], ["O", 0.2826, 0.1329, 0.8023], ["Al", 0.7691, 0.4411, 0.7672], ["O", 0.8638, 0.1696, 0.5982], ["O", 0.1697, 0.7666, 0.8943], ["O", 0.5098, 0.247, 0.527], ["Al", 0.1892, 0.6494, 0.6612], ["Mg", 0.1045, 0.92, 0.8655], ["O", 0.2336, 0.8621, 0.8238], ["O", 0.3895, 0.9302, 0.6438], ["Mg", 0.0537, 0.3453, 0.764], ["Al", 0.1139, 0.6447, 0.921], ["Mg", 0.1868, 0.6963, 0.514], ["Al", 0.5378, 0.1673, 0.5739], ["Al", 0.5271, 0.2942, 0.8676], ["O", 0.1893, 0.3025, 0.6312], ["O", 0.1776, 0.9877, 0.7426], ["Mg", 0.584, 0.4409, 0.59], ["O", 0.4251, 0.9882, 0.7383], ["Al", 0.6071, 0.6047, 0.7501], ["O", 0.4123, 0.8398, 0.5595], ["O", 0.5599, 0.7473, 0.6296], ["O", 0.0553, 0.0193, 0.4862], ["O", 0.5547, 0.7657, 0.9549], ["O", 0.51, 0.9263, 0.8114], ["O", 0.3822, 0.3663, 0.9809], ["O", 0.2581, 0.0962, 0.9592], ["Al", 0.3983, 0.6838, 0.7216], ["O", 0.6155, 0.4425, 0.7579], ["O", 0.6103, 0.2689, 0.6079], ["Al", 0.8587, 0.1348, 0.5483], ["Mg", 0.1629, 0.2008, 0.6769], ["O", 0.9965, 0.6829, 0.9521], ["O", 0.388, 0.1665, 0.5962], ["Mg", 0.0858, 0.4241, 0.6513], ["O", 0.3793, 0.8807, 0.9823], ["O", 0.7528, 0.5733, 0.9557], ["O", 0.8169, 0.07, 0.824], ["O", 0.6969, 0.7862, 0.5652], ["O", 0.5857, 0.5673, 0.547], ["O", 0.2916, 0.7986, 0.482], ["O", 0.4374, 0.4889, 0.4864], ["Al", 0.6651, 0.2094, 0.6547], ["Al", 0.635, 0.2113, 0.4986], ["O", 0.0003, 0.9495, 0.8081], ["Mg", 0.9869, 0.6528, 0.6165], ["O", 0.1355, 0.5437, 0.6961], ["O", 0.3386, 0.6944, 0.6695], ["Mg", 0.8836, 0.532, 0.9179], ["O", 0.7684, 0.5895, 0.7378], ["O", 0.7474, 0.3112, 0.4783], ["Al", 0.8373, 0.4868, 0.5937], ["O", 0.5221, 0.7277, 0.4979], ["Al", 0.8663, 0.9246, 0.838], ["Mg", 0.3462, 0.9796, 0.7989], ["Al", 0.1582, 0.4238, 0.9014], ["O", 0.6019, 0.2515, 0.9584], ["O", 0.5639, 0.0121, 0.5928], ["Mg", 0.6764, 0.6908, 0.9227], ["Al", 0.5602, 0.1247, 0.9215], ["Al", 0.1786, 0.1338, 0.7637], ["O", 0.054, 0.1913, 0.7981], ["O", 0.1363, 0.0799, 0.8824], ["O", 0.2024, 0.2351, 0.4804], ["O", 0.7828, 0.1082, 0.9431], ["Mg", 0.1205, 0.8519, 0.7756], ["O", 0.8573, 0.902, 0.9727], ["O", 0.6171, 0.6333, 0.8058], ["Al", 0.4412, 0.134, 0.7155], ["O", 0.8747, 0.1204, 0.7432], ["Mg", 0.7901, 0.491, 0.6786], ["O", 0.9828, 0.2316, 0.6726], ["O", 0.4356, 0.2141, 0.9005], ["O", 0.0427, 0.5241, 0.8947], ["Al", 0.4218, 0.8502, 0.507], ["Al", 0.8673, 0.3632, 0.5089], ["O", 0.3148, 0.1153, 0.6807], ["Al", 0.7201, 0.7064, 0.8369], ["O", 0.8192, 0.7961, 0.8107], ["O", 0.8911, 0.8841, 0.4579], ["Mg", 0.2912, 0.9487, 0.6974], ["O", 0.7697, 0.5987, 0.8723], ["O", 0.6551, 0.2049, 0.886], ["O", 0.9278, 0.4897, 0.638], ["O", 0.9946, 0.9864, 0.6468], ["O", 0.1425, 0.4832, 0.7802], ["O", 0.8892, 0.3706, 0.7416], ["O", 0.8428, 0.3368, 0.9779], ["O", 0.9439, 0.495, 0.4895], ["O", 0.8797, 0.8727, 0.7112], ["Mg", 0.7025, 0.9594, 0.5585], ["O", 0.8002, 0.392, 0.5554], ["Al", 0.4502, 0.6005, 0.521], ["Al", 0.6531, 0.6926, 0.5252], ["Al", 0.7224, 0.4509, 0.8631], ["O", 0.3103, 0.6106, 0.5446], ["O", 0.8735, 0.9782, 0.5415], ["Al", 0.2805, 0.745, 0.8564], ["O", 0.0045, 0.1123, 0.9576], ["O", 0.0757, 0.7536, 0.6556], ["O", 0.1624, 0.2915, 0.9291], ["O", 0.4331, 0.7501, 0.8663], ["O", 0.4018, 0.4532, 0.7989], ["O", 0.9018, 0.6058, 0.5669], ["Al", 0.0997, 0.1601, 0.5105], ["Al", 0.5282, 0.8698, 0.8604], ["O", 0.2829, 0.5966, 0.8446], ["O", 0.0346, 0.7099, 0.7586], ["O", 0.393, 0.3193, 0.442], ["O", 0.1422, 0.6234, 0.459], ["Al", 0.5461, 0.9049, 0.7594], ["O", 0.949, 0.2264, 0.5149], ["Al", 0.9215, 0.1165, 0.6418], ["O", 0.5127, 0.5855, 0.7012], ["O", 0.6238, 0.1437, 0.4499], ["Al", 0.7955, 0.0031, 0.7165], ["O", 0.5198, 0.754, 0.746], ["O", 0.6726, 0.9651, 0.7422], ["Al", 0.2961, 0.509, 0.5859], ["O", 0.5374, 0.1312, 0.6716], ["O", 0.7097, 0.5504, 0.6211], ["Al", 0.2495, 0.2451, 0.5864], ["O", 0.5801, 0.0249, 0.9665], ["O", 0.4854, 0.9763, 0.4877], ["Mg", 0.4689, 0.5779, 0.8395], ["Al", 0.7483, 0.2659, 0.935], ["Al", 0.8994, 0.0093, 0.9343], ["O", 0.4334, 0.518, 0.6142], ["Al", 0.9407, 0.0895, 0.7918], ["Al", 0.4161, 0.0823, 0.6398], ["Al", 0.4726, 0.6263, 0.6496], ["O", 0.702, 0.1273, 0.5371], ["O", 0.1725, 0.5638, 0.6152], ["Mg", 0.3279, 0.2499, 0.9429], ["O", 0.5535, 0.2579, 0.8164], ["O", 0.017, 0.7581, 0.5177], ["O", 0.4508, 0.2631, 0.7386], ["O", 0.7817, 0.1013, 0.6723], ["O", 0.1593, 0.2517, 0.7315], ["Al", 0.7106, 0.7137, 0.6138], ["O", 0.7755, 0.3845, 0.8173], ["O", 0.2693, 0.6932, 0.7482], ["Al", 0.4793, 0.8747, 0.6045], ["O", 0.5003, 0.9777, 0.8988], ["O", 0.212, 0.368, 0.8543], ["O", 0.5657, 0.4462, 0.8701], ["Al", 0.9516, 0.8491, 0.6635], ["O", 0.6652, 0.8062, 0.8737], ["Al", 0.9623, 0.9029, 0.5073], ["Al", 0.4988, 0.3498, 0.7769], ["Al", 0.1341, 0.1374, 0.9306], ["Mg", 0.7158, 0.2058, 0.8289], ["Mg", 0.1848, 0.1985, 0.844], ["Al", 0.1396, 0.6044, 0.7465], ["Al", 0.495, 0.9072, 0.9469], ["Al", 0.8644, 0.2474, 0.7076], ["O", 0.7786, 0.6891, 0.4918], ["Mg", 0.363, 0.3302, 0.5041], ["O", 0.1559, 0.1547, 0.5588], ["O", 0.8006, 0.3783, 0.9019], ["O", 0.8457, 0.758, 0.6358], ["O", 0.2199, 0.5313, 0.9402], ["Al", 0.9144, 0.6375, 0.5153], ["O", 0.742, 0.3212, 0.6822], ["Al", 0.2558, 0.471, 0.8163]]}, "definitions": "The barrier for holes is the channel's valence edge less the insulator's, and that for electrons is the insulator's conduction edge less the channel's. By our own rule, the glass's valence edge passes over one filled level for every 20 anions, which in oxides usually puts it 0.2 to 0.7 eV under the highest, and with nitrogen can put it further. Its conduction edge passes over up to as many empty levels that are spread over fewer than ten atoms.", "run_times": ["r²SCAN and HSE06 on the channel's crystal in our DFT code (8 atoms): 46 s on 16 vCPUs (Intel Xeon).", "melt, quench and vibrations of the glass with PET-MAD, 6 runs (127 atoms): 1,155 to 2,069 s each on 4 vCPUs (AMD EPYC, Intel Xeon).", "r²SCAN relaxation of the glass in our DFT code, 6 runs (127 atoms): 81 to 301 s each on 16 vCPUs (AMD EPYC, Intel Xeon).", "levels of the glass in our DFT code, once with HSE06 and twice with dielectric-dependent PBE0, 6 runs (127 atoms): 262 to 543 s each on 16 vCPUs (Intel Xeon).", "melt and quench of the insulator on the channel with PET-MAD, 10 runs (255 atoms): 782 to 1,379 s each on 16 vCPUs (AMD EPYC, Intel Xeon).", "r²SCAN relaxation of the stack in our DFT code, 10 runs (255 atoms): 209 to 495 s each on 16 vCPUs (Intel Xeon)."]}